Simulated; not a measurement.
{"formula": "CsH", "space_group": "Fm-3m", "property": "the elastic constants, and the bulk, shear and Young's moduli", "method": {"name": "small strains, starting from the crystal as relaxed in vdW-DF2", "program": "VASP 6.6.1", "run_in": "vdW-DF2", "as_run": ["VASP strained the relaxed crystal, in vdW-DF2."], "in_general": "The cell is strained slightly along each independent direction, its atoms are relaxed, and the elastic constants are read from the stresses, in the ground state's own method and magnetic order. The moduli are Hill's means for a dense polycrystal at 0 K. They say how a perfect crystal gives at first, and nothing of when it yields or breaks. Our DFT code, VASP or ABINIT gives the forces and stresses, and our own scripts fit the constants to them. Outside our DFT code they also relax the atoms, and they correct VASP's stress for its cutoff."}, "notes": ["VASP strained the relaxed crystal, in vdW-DF2."], "values": {"bulk_modulus_in_GPa": 10, "shear_modulus_in_GPa": 7, "Young's_modulus_in_GPa": 17}, "structure": {"cell": {"a": 6.453}, "sites": [["Cs", "4a", 0, 0, 0], ["H", "4b", 0.5, 0.5, 0.5]], "relaxed_in": "vdW-DF2", "starting_structure": "a measured one from the Crystallography Open Database"}, "notes_on_the_results": {"notes": ["Elastic constants in GPa (atoms relaxed under strains of about 1%): C₁₁ = 25.1, C₁₂ = 3.2, C₄₄ = 5.3.", "A polycrystal, by Hill's mean: bulk modulus 10.5 GPa, shear modulus 7.1 GPa, Young's modulus 17.4 GPa, Poisson's ratio 0.22."]}, "run_times": {"this_calculation": ["The learned potential PET-OMat, finite-difference Hessian to precondition DFT's relaxation, 2 runs (2 atoms): 1 s each on 4 vCPUs (AMD EPYC).", "VASP, vdW-DF2 relaxation in a fixed cell for the elastic constants, 2 runs (2 atoms, 7×7×7 k-mesh, 1 step): 15 to 16 s each on 16 vCPUs (AMD EPYC).", "Together these used 8.4 vCPU-minutes."]}}